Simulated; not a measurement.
{"material": "P6₃/mmc Pm(0001) on Fm-3m HfC(100)", "family": "joints between two conductors", "design": {"substrate": "HfC", "film": "Pm", "fit": 1}, "method": "One abrupt interface between two stoichiometric slabs in vacuum, at 0 K, with the film strained to the substrate. Indices are on the axes of each space group's standard setting. Each crystal was relaxed beforehand in r²SCAN+rVV10 in VASP. The learned potential PET-MAD ranked its faces and endings, and with D3 chose the arrangement, and but for magnetic metals and some other magnets set the film's thinning and inner displacements and each slab's far face, which DFT holds as they are. r²SCAN+rVV10 in our DFT code (PAW, 480 eV, dipole correction) relaxed up to 6 Å on each side of the interface, and the same atoms of each slab alone, for up to three pairs of endings. The values are those of the pair with the highest work of separation less the cost of its two cuts, which is the potential's less what the bare slabs gain in DFT.", "check_against_measurements": {"summary": "The works were compared with published values for 30 pairs. The 6 pairs of solid elements, whose values rest on estimated surface energies, were 0.27 J/m² off (root mean square), but the 24 of a metal on a carbide, nitride or boride, mostly measured as liquid drops and then raised by 28% (the median by which the solid metals' calculated surface energies exceed their liquids' measured surface tensions), were 1.3 J/m² too high on average, and their differences hardly beat predicting none (1.15 against 1.26 J/m²). The work functions of 41 faces, nearly all of elements, were 0.31 eV off, and 0.11 eV too low on average. Works between other compounds, and the distance, are unchecked. About a fifth of the library was added after this comparison: most of its magnets, ordered alloys and semimetals, every crystal of over 24 atoms, and those with Pr, Nd or a noble gas.", "properties": {"work of separation": {"bar": "missed, with an error in a change of 1.18 J/m², against a bar of 0.45 and 1.44 for predicting no change", "least_change_taken_as_resolved": "1.45 J/m²"}, "contact potential": {"bar": "missed, with an error in a change of 0.41 eV, against a bar of 0.30 and 0.82 for predicting no change", "least_change_taken_as_resolved": "0.45 eV"}}}, "warnings": ["The 4f electrons of Pm are held in the core, as for a trivalent atom, by pslibrary's PAW files with an added f projector that was set by agreement with VASP.", "Nothing tests how far the two crystals would react in time, or whether this interface could be grown. Other faces, endings or oxygen contents can give very different values."], "substrate": {"formula": "HfC", "space_group": "Fm-3m", "lattice_lengths_A": [4.632, 4.632, 4.632], "face": "(100)", "cells_in_the_ending": 1, "outer_planes_before_relaxing": "HfC, HfC at 2.3 Å", "on_the_relaxed_bare_face": "each element's outermost atom lies at a depth of 0.0 Å for C and 0.1 Å for Hf", "bare_work_function_eV": 4.21}, "film": {"formula": "Pm", "space_group": "P6_3/mmc", "lattice_lengths_A": [3.66, 3.66, 11.747], "face": "(0001)", "cells_in_the_ending": 1, "outer_planes_before_relaxing": "Pm, Pm at 2.9 Å", "note": "The lattice lengths are the unstrained crystal's, and the bare levels the strained film's.", "bare_work_function_eV": 3.29}, "fit": "7 cells of Pm(0001) on 8 of HfC(100), with [1-100] along [011], in 85.8 Å² and 108 atoms; the film is strained by +3.3% and +2.3% in the plane and −2.9% along its normal", "values": {"work_of_separation_J_per_m2": 2.42, "shortest_distance_across_A": 2.51, "contact_potential_eV": -0.93}, "standard_errors": {}, "definitions": {"work_of_separation_J_per_m2": "The energy to part the interface into two relaxed slabs, with the film still strained.", "shortest_distance_across_A": "The shortest distance between an atom of the substrate and one of the film.", "contact_potential_eV": "The film's work function less the substrate's, on the bare faces that join."}, "search": ["the learned potential PET-MAD, with D3's dispersion, relaxed 32 placings, and has a work of separation of 2.32 J/m² for this one", "HfC ends, before relaxing and in one cell of its face, in HfC, HfC at 2.3 Å", "Pm ends, before relaxing and in one cell of its face, in Pm, Pm at 2.9 Å", "the potential has no spin, and was given La in place of Pm"], "other_endings": [], "bonding": "shortest distance across 2.51 Å (Pm–C, the film's atom first); contacts within 1.17 times their covalent radii and 0.7 Å of both atoms' shortest: Pm–C 8.2 per nm² at 2.51–2.76 Å, Pm–Hf 4.7 per nm² at 3.21–3.24 Å", "structure": {"cell_A": [[-6.551, 0.0, 0.0], [-3.275, -13.101, 0.0], [0.0, 0.0, 33.6]], "symbols": "Hf C Hf C Hf C Hf C Hf C Hf C Hf C Hf C Hf C Hf C Hf C Hf C Hf C Hf C Hf C Hf C Hf C Hf C Hf C Hf C Hf C Hf C Hf C Hf C Hf C Hf C Hf C Hf C Hf C Hf C Hf C Hf C Hf C Hf C Hf C Hf C Hf C Hf C Hf C Hf C Pm Pm Pm Pm Pm Pm Pm Pm Pm Pm Pm Pm Pm Pm Pm Pm Pm Pm Pm Pm Pm Pm Pm Pm Pm Pm Pm Pm", "substrate_atoms": 80, "positions_from_the_learned_potential_A": [[-6.55, -9.83, 6.63], [-4.91, -8.19, 6.54], [-4.91, -8.19, 8.88], [-6.55, -9.83, 8.83], [-6.55, -9.83, 11.16], [-4.91, -8.19, 11.16], [-4.91, -8.19, 13.44], [-6.55, -9.83, 13.5], [-6.54, -9.84, 15.69], [-4.92, -8.19, 15.86], [-6.55, -6.55, 6.63], [-4.91, -4.92, 6.54], [-4.91, -4.91, 8.88], [-6.55, -6.55, 8.83], [-6.55, -6.55, 11.16], [-4.91, -4.91, 11.16], [-4.91, -4.92, 13.43], [-6.55, -6.55, 13.5], [-6.55, -6.54, 15.68], [-4.91, -4.9, 15.89], [-6.55, -3.28, 6.63], [-4.91, -1.64, 6.54], [-4.91, -1.64, 8.88], [-6.55, -3.28, 8.83], [-6.55, -3.28, 11.16], [-4.91, -1.64, 11.16], [-4.91, -1.64, 13.41], [-6.55, -3.28, 13.48], [-6.55, -3.27, 15.65], [-4.92, -1.64, 15.92], [-3.28, -9.83, 6.63], [-8.19, -8.19, 6.54], [-8.19, -8.19, 8.88], [-3.28, -9.83, 8.83], [-3.28, -9.83, 11.16], [-8.19, -8.19, 11.16], [-8.19, -8.19, 13.44], [-3.27, -9.83, 13.5], [-3.27, -9.83, 15.69], [-8.19, -8.19, 15.86], [-3.28, -6.55, 6.63], [-1.64, -4.92, 6.54], [-1.64, -4.91, 8.88], [-3.28, -6.55, 8.83], [-3.28, -6.55, 11.16], [-1.64, -4.91, 11.16], [-1.64, -4.92, 13.43], [-3.28, -6.55, 13.5], [-3.26, -6.53, 15.69], [-1.64, -4.91, 15.83], [-3.28, -3.28, 6.63], [-1.64, -1.64, 6.54], [-1.64, -1.64, 8.88], [-3.28, -3.28, 8.83], [-3.28, -3.28, 11.16], [-1.64, -1.64, 11.16], [-1.64, -1.64, 13.42], [-3.28, -3.28, 13.49], [-3.26, -3.27, 15.65], [-1.64, -1.64, 15.8], [-3.28, -0.0, 6.63], [-4.91, -11.47, 6.54], [-4.91, -11.46, 8.88], [-3.28, -0.0, 8.83], [-3.28, 0.0, 11.16], [-4.91, -11.46, 11.16], [-4.91, -11.46, 13.43], [-3.28, -0.0, 13.48], [-3.26, -0.01, 15.65], [-4.92, -11.47, 15.83], [-0.0, -0.0, 6.63], [-8.19, -11.47, 6.54], [-8.19, -11.46, 8.88], [-0.0, -0.0, 8.83], [0.0, 0.0, 11.16], [-8.19, -11.46, 11.16], [-8.19, -11.46, 13.44], [-6.55, -0.0, 13.48], [-6.55, -0.01, 15.65], [-8.19, -11.47, 15.88], [-7.22, -4.23, 27.06], [-5.03, -4.23, 24.28], [-6.65, -5.8, 21.19], [-4.84, -3.81, 18.45], [-3.95, -6.1, 27.06], [-1.75, -6.1, 24.28], [-3.4, -7.31, 21.24], [-1.53, -5.08, 18.47], [-3.95, -9.84, 27.06], [-8.3, -9.84, 24.28], [-3.41, -11.12, 21.23], [-8.09, -8.69, 18.48], [-7.22, -7.97, 27.06], [-5.03, -7.97, 24.28], [-6.71, -9.57, 21.19], [-4.81, -7.65, 18.47], [-0.67, -0.48, 27.06], [-5.03, -0.48, 24.28], [-6.66, -1.89, 21.17], [-8.08, -12.45, 18.42], [-7.22, -11.71, 27.06], [-5.03, -11.71, 24.28], [-3.39, -0.19, 21.2], [-4.8, -11.28, 18.46], [-3.95, -2.35, 27.06], [-1.75, -2.36, 24.28], [-3.16, -3.71, 21.42], [-1.49, -1.63, 18.4]], "relaxed_positions_A": [[-6.55, -9.83, 6.63], [-4.91, -8.19, 6.54], [-4.91, -8.19, 8.88], [-6.55, -9.83, 8.83], [-6.55, -9.83, 11.16], [-4.91, -8.19, 11.16], [-4.91, -8.18, 13.46], [-6.55, -9.82, 13.51], [-6.54, -9.84, 15.71], [-4.92, -8.18, 15.88], [-6.55, -6.55, 6.63], [-4.91, -4.92, 6.54], [-4.91, -4.91, 8.88], [-6.55, -6.55, 8.83], [-6.55, -6.55, 11.16], [-4.91, -4.91, 11.16], [-4.91, -4.91, 13.45], [-6.55, -6.55, 13.51], [-6.55, -6.55, 15.71], [-4.91, -4.9, 15.91], [-6.55, -3.28, 6.63], [-4.91, -1.64, 6.54], [-4.91, -1.64, 8.88], [-6.55, -3.28, 8.83], [-6.55, -3.28, 11.16], [-4.91, -1.64, 11.16], [-4.92, -1.64, 13.44], [-6.55, -3.27, 13.5], [-6.56, -3.26, 15.69], [-4.91, -1.63, 15.92], [-3.28, -9.83, 6.63], [-8.19, -8.19, 6.54], [-8.19, -8.19, 8.88], [-3.28, -9.83, 8.83], [-3.28, -9.83, 11.16], [-8.19, -8.19, 11.16], [-8.19, -8.19, 13.45], [-3.27, -9.83, 13.51], [-3.28, -9.83, 15.71], [-8.19, -8.2, 15.89], [-3.28, -6.55, 6.63], [-1.64, -4.92, 6.54], [-1.64, -4.91, 8.88], [-3.28, -6.55, 8.83], [-3.28, -6.55, 11.16], [-1.64, -4.91, 11.16], [-1.64, -4.92, 13.45], [-3.28, -6.55, 13.51], [-3.27, -6.54, 15.71], [-1.64, -4.92, 15.84], [-3.28, -3.28, 6.63], [-1.64, -1.64, 6.54], [-1.64, -1.64, 8.88], [-3.28, -3.28, 8.83], [-3.28, -3.28, 11.16], [-1.64, -1.64, 11.16], [-1.64, -1.64, 13.44], [-3.28, -3.28, 13.5], [-3.27, -3.26, 15.68], [-1.64, -1.64, 15.83], [-3.28, -0.0, 6.63], [-4.91, -11.47, 6.54], [-4.91, -11.46, 8.88], [-3.28, -0.0, 8.83], [-3.28, 0.0, 11.16], [-4.91, -11.46, 11.16], [-4.91, -11.46, 13.45], [-3.28, 0.0, 13.49], [-3.27, -0.01, 15.68], [-4.91, -11.46, 15.84], [-0.0, -0.0, 6.63], [-8.19, -11.47, 6.54], [-8.19, -11.46, 8.88], [-0.0, -0.0, 8.83], [0.0, 0.0, 11.16], [-8.19, -11.46, 11.16], [-8.19, -11.46, 13.44], [-6.55, -0.0, 13.5], [-6.57, -0.01, 15.68], [-8.19, -11.48, 15.92], [-7.26, -3.61, 27.04], [-5.07, -3.61, 24.27], [-6.25, -5.54, 21.34], [-4.9, -3.85, 18.4], [-3.99, -5.48, 27.04], [-1.79, -5.48, 24.27], [-2.97, -7.26, 21.39], [-1.62, -5.19, 18.37], [-3.99, -9.22, 27.04], [-8.34, -9.23, 24.27], [-2.95, -11.02, 21.37], [-8.17, -8.83, 18.41], [-7.26, -7.35, 27.04], [-5.07, -7.36, 24.27], [-6.23, -9.28, 21.36], [-4.87, -7.62, 18.41], [-0.71, 0.13, 27.04], [-5.07, 0.13, 24.27], [-6.21, -1.73, 21.35], [-8.19, -12.68, 18.4], [-7.26, -11.1, 27.04], [-5.07, -11.1, 24.27], [-2.94, 0.14, 21.39], [-4.89, -11.25, 18.37], [-3.99, -1.74, 27.04], [-1.79, -1.74, 24.27], [-2.95, -3.56, 21.37], [-1.72, -1.66, 18.34]], "largest_force_eV_per_A": 0.074}, "run_times": ["structure search with the learned potential PET-MAD and D3 (108 atoms): 90 s on 16 vCPUs (AMD EPYC).", "r²SCAN+rVV10 relaxation of a slab in our DFT code, 2 runs (80 to 108 atoms): 60 to 1,564 s each on 16 vCPUs (AMD EPYC, Intel Xeon).", "r²SCAN+rVV10 single point of a slab in our DFT code, 3 runs (28 to 108 atoms): 66 to 1,125 s each on 16 vCPUs (AMD EPYC, Intel Xeon).", "r²SCAN+rVV10 relaxation of a slab in our DFT code (28 atoms): 220 s on 16 vCPUs (AMD EPYC)."]}